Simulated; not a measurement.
{"formula": "SrZnOSe", "space_group": "Cmc2_1", "property": "orbital make-up of the electronic states", "method": {"name": "r²SCAN, with Löwdin's projections of the states", "program": "our DFT code", "known_error": "In our tests on 61 crystals, our DFT code and VASP agreed within 0.05 eV on a centre and 1 point on a share nine times in ten, but another choice of orbitals often changes a share by 10 to 60% of itself, and typically moves a centre by 0.1 eV, or by 0.3 for an early metal's d and 0.7 for a metal's p."}, "notes": ["Our DFT code projects the states on free atoms' orbitals, made orthogonal by Löwdin's method, and our own script averages over energy, so counts and shares are approximate.", "A shell's centre is the mean energy of the middle 80% of its filled states, over all its element's atoms, and its marks are the means around their 10% and 90% points. Its count includes its share of the bonds, so a formally empty shell has one too.", "What a shell has below the lowest energy that is counted, as in the 2s bands of N, O and F, is left out, so its count can be short.", "In our tests against measurement (in arXiv:1505.05245 and arXiv:2007.11150), r²SCAN put the d states of Zn and Cd 1.6 to 3.2 eV too high.", "Energies are from the valence-band top, and states are counted down to −12 eV, or −17 for Zn 3d. A shell may have gaps between its marks, so its centre is a mean and needn't be a level. Weight in a distant band can pull a mark far out, and the centre too.", "The shares of the highest filled and the lowest empty state are means over any states that are degenerate with them. Those within 0.3 eV can differ, since a flatter band nearby can outweigh that state.", "The empty d shell of Sr is projected on for the shares, and not for the counts.", "The d shell of Sr is wide enough to take in part of the neighbours' states, so its weight in the filled states can be too high.", "These states are calculated without spin–orbit coupling, which would split Se 4p.", "The remaining notes are on the crystal's structure and ground state.", "The gap in r²SCAN is typically 20 to 30% too narrow, by our tests."], "caution": "Some of these results are doubtful; see the notes after them.", "structure": {"cell": {"a": 4.055, "b": 13.526, "c": 6.13}, "sites": [["Sr", "4a", 0, 0.1484, 0], ["Zn", "4a", 0, 0.4393, 0.0967], ["O", "4a", 0, 0.4432, 0.4184], ["Se", "4a", 0, 0.1629, 0.4999]], "relaxed_in": "r²SCAN", "starting_structure": "a calculated one from the Open Quantum Materials Database"}, "values": {"filled_shells": {"Zn 3d": {"electrons_per_atom": 9.9, "centre_eV": -5.49, "lower_mark_eV": -6.0, "upper_mark_eV": -4.2}, "O 2p": {"electrons_per_atom": 5.4, "centre_eV": -2.24, "lower_mark_eV": -5.2, "upper_mark_eV": -0.8}, "Se 4p": {"electrons_per_atom": 5.3, "centre_eV": -1.5, "lower_mark_eV": -3.7, "upper_mark_eV": -0.5}}, "shares_within_0.3_eV_of_the_valence_band_top_percent": {"Se 4p": 66, "O 2p": 23, "Zn 3d": 7, "Sr 4d": 2, "the rest": 2}, "shares_within_0.3_eV_of_the_conduction_band_bottom_percent": {"Se 4p": 6, "Sr 4d": 3, "O 2p": 3, "the rest": 87}, "shares_of_the_highest_filled_state_percent": {"Se 4p": 76, "O 2p": 17, "Zn 3d": 5, "the rest": 1}, "shares_of_the_lowest_empty_state_percent": {"Se 4p": 3, "Sr 4d": 3, "O 2p": 2, "the rest": 92}}, "ground_state": {"method": "r²SCAN", "program": "our DFT code", "energy_above_hull_meV_per_atom": 21, "magnetic_order": "none"}, "notes_on_the_results": {"notes": ["The rest of the states lies in shells that aren't named, such as most elements' outer s, or in no orbital, as between the atoms. At the conduction-band bottom it is so large that the named shells are a poor description. Most metals' empty p shells aren't projected on, so their neighbours' counts and shares take in part of that weight.", "The remaining notes are on the crystal's structure and ground state.", "Another structure of this formula, one from OQMD in space group P6_3mc, lies 21 meV per atom below the crystal."]}, "run_times": {"this_property": ["Our DFT code, r²SCAN single point with density of states, 2 runs (8 atoms, 196 k-points, 1,764-point k-mesh for the density of states): 30 to 33 s each on 16 vCPUs (AMD EPYC).", "Of these, the runs added for the analysis of the shells (methods run: r²SCAN) used 8.8 vCPU-minutes.", "Of these, the runs added for the analysis of the band edges (methods run: r²SCAN) used 8.0 vCPU-minutes.", "A calculation may also rest on runs that weren't added for it."]}}